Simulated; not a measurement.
{"formula": "C12H12Br2CdN2O2", "space_group": "P-1", "property": "band gap", "method": {"name": "HSE06, without phonons or spin–orbit coupling, but for the values that name the coupling", "program": "dft", "known_error": "In our tests on 150 semiconductors to which it gave 1 to 4 eV, HSE06 missed the measured gap by 0.3 eV on average, and was up to about 1 eV too narrow in ionic ones."}, "notes": ["HSE06's band edges were sought on its k-mesh, at points where the ground state's bands lie at or near their edges, and where its own levels pointed to a narrower gap. So a place that symmetry doesn't fix is usually taken from those bands, and is only rough.", "Coordinates of k are in the reciprocal axes of the conventional cell."], "structure": {"cell": {"a": 4.011, "b": 7.966, "c": 9.972, "alpha": 83.56, "beta": 83.28, "gamma": 84.32}, "sites": [["N", "2i", 0.0224, 0.2136, 0.7972], ["H", "2i", 0.0359, 0.6003, 0.0653], ["H", "2i", 0.0717, 0.909, 0.6873], ["H", "2i", 0.1689, 0.4154, 0.332], ["H", "2i", 0.1951, 0.5907, 0.7535], ["H", "2i", 0.3896, 0.6125, 0.1505], ["H", "2i", 0.3374, 0.7063, 0.5263], ["Cd", "1a", 0, 0, 0], ["C", "2i", 0.0242, 0.508, 0.7216], ["C", "2i", 0.1151, 0.6182, 0.1634], ["C", "2i", 0.1921, 0.2382, 0.6802], ["C", "2i", 0.264, 0.9472, 0.6072], ["C", "2i", 0.3555, 0.1132, 0.5914], ["C", "2i", 0.409, 0.8349, 0.5164], ["O", "2i", 0.2161, 0.4004, 0.6263], ["Br", "2i", 0.4208, 0.188, 0.1024]], "relaxed_in": "r²SCAN+rVV10", "starting_structure": "a measured one from the Crystallography Open Database"}, "values": {"band_gap_eV": 3.48, "gap_type": "indirect", "valence_top_at": "near k = (0.47, −0.16, 0.25)", "conduction_bottom_at": "zone-boundary point k = (0, 0, 0.5)", "least_direct_gap_eV": 3.65, "least_direct_gap_at": "zone-boundary point k = (0, 0, 0.5)", "band_gap_with_spin_orbit_eV": 3.46}, "ground_state": {"method": "r²SCAN+rVV10", "program": "dft", "energy_above_hull_meV_per_atom": 217, "band_gap_eV": 2.74, "magnetic_order": "none"}, "notes_on_the_results": {"notes": ["The gap with spin–orbit coupling is HSE06's, less the 0.02 eV that the coupling takes from the gap in r²SCAN on this structure."]}, "run_times": {"this_property": ["HSE06 single point with band energies (31 atoms, 36 k-points, bands at 5 k-points): 26 s on 16 vCPUs (AMD EPYC).", "r²SCAN single point, 2 runs (31 atoms): 7 s (36 k-points) and 19 s (144 k-points) on 16 vCPUs (AMD EPYC).", "r²SCAN single point with band energies, 3 runs (31 atoms, 36 k-points): from 6 s (bands at 15 k-points) to 15 s (bands at 114 k-points) on 16 vCPUs (AMD EPYC), summing to 30 s.", "r²SCAN+SOC single point with band energies (31 atoms, 36 k-points, with a search for the band edges over many further k-points): 21 s on 16 vCPUs (AMD EPYC).", "Together these used 27 vCPU-minutes.", "Of these, the runs added for a study of the band edges with spin–orbit coupling (methods run: r²SCAN, r²SCAN+SOC) used 21 vCPU-minutes.", "A calculation may also rest on runs that weren't added for it."]}}